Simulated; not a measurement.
{"formula": "Sr4AsPBr2", "space_group": "P2/m", "property": "phonon spectrum", "method": {"name": "harmonic phonons by finite displacements in r²SCAN+rVV10", "program": "The DFT code for the forces and phonopy 4.13 for the interpolation, with our own scripts for the force constants and sums", "known_error": "In our tests of r²SCAN on insulators without moments, the highest optical frequency at Γ, without any longitudinal shift, was typically 1.3% from the measured one (91 crystals) and the entropy at 298 K 1.2% (62), with nine in ten within about 6 and 4%, but one soft polar mode was 30% too low."}, "notes": ["The force constants are from frozen waves at 8 distinct wavevectors, on a superlattice that is at least 8 Å across.", "The LO–TO splitting is from Born charges and ε∞ found by perturbation theory with r²SCAN.", "The optical frequencies at Γ are without the shift of the longitudinal modes.", "On a superlattice under 10 Å across the displacements may be off by 5% or more, since it has few of the long waves on which they rest.", "The sums over the modes are given whether or not the crystal survives to each temperature, and leave out anharmonicity and thermal expansion.", "An instability between the calculated wavevectors could be missed, as could a weak one to a uniform strain.", "The Debye temperature is that of a Debye spectrum with the same mean frequency, and can lie far from the usual one, which rests on the sound waves.", "The dispersion's lines are in the reciprocal axes of the conventional cell, and run from Γ up to the wave that doubles the primitive cell. A point with * is interpolated, which is least sure for the lowest branches, and can make a real mode imaginary. At ζ = 0 the longitudinal modes have their shift for that direction. On a superlattice under 10 Å across, a low mode with * can be off by half or more, as one was in our test of HfVGe.", "Wavevectors q are in the reciprocal axes of the conventional cell.", "The remaining notes are on the crystal's structure and ground state.", "The gap in r²SCAN+rVV10 is typically 20 to 30% too narrow, by our tests."], "structure": {"cell": {"a": 7.774, "b": 4.487, "c": 7.767, "beta": 109.49}, "sites": [["Sr", "2m", 0.266, 0, 0.7881], ["Sr", "2n", 0.2412, 0.5, 0.2132], ["As", "1a", 0, 0, 0], ["P", "1e", 0.5, 0.5, 0], ["Br", "1f", 0, 0.5, 0.5], ["Br", "1g", 0.5, 0, 0.5]], "relaxed_in": "r²SCAN+rVV10", "starting_structure": "a calculated one from the Alexandria database"}, "values": {"has_imaginary_modes": false, "highest_frequency_cm-1": 280, "optical_frequencies_at_gamma_cm-1": [59, 66, 74, 74, 81, 85, 94, 99, 102, 103, 108, 108, 114, 157, 161, 164, 164, 170, 222, 223, 245], "highest_longitudinal_frequency_at_gamma_cm-1": 280, "frequencies_at_zone_boundary_cm-1": {"q = (1/2, 0, 1/2)": [40, 43, 49, 52, 74, 75, 76, 77, 81, 84, 95, 99, 102, 109, 129, 133, 143, 145, 164, 167, 188, 223, 234, 265], "q = (0, 0, 1/2)": [40, 40, 61, 61, 64, 69, 78, 83, 88, 90, 93, 100, 105, 109, 111, 115, 147, 164, 164, 167, 172, 222, 246, 251], "q = (1/2, 0, 0)": [48, 50, 52, 55, 69, 72, 72, 75, 89, 93, 95, 102, 103, 110, 113, 121, 143, 145, 160, 164, 206, 223, 226, 278], "q = (1/2, 1/2, 1/2)": [56, 61, 65, 66, 81, 81, 85, 86, 94, 94, 98, 100, 106, 107, 114, 116, 154, 162, 166, 169, 175, 206, 238, 256], "q = (0, 1/2, 1/2)": [58, 64, 70, 75, 83, 84, 87, 87, 98, 98, 104, 105, 105, 113, 115, 125, 141, 143, 152, 176, 181, 206, 239, 260], "q = (0, 1/2, 0)": [67, 69, 78, 78, 79, 79, 88, 88, 95, 97, 101, 106, 108, 112, 116, 122, 143, 146, 152, 172, 183, 206, 238, 263], "q = (1/2, 1/2, 0)": [67, 70, 77, 79, 83, 83, 88, 90, 91, 94, 99, 102, 109, 111, 114, 118, 146, 149, 157, 168, 176, 206, 238, 258]}, "dispersion_cm-1": {"(ζ, 0, 0)": {"ζ = 0": [0, 0, 0, 59, 66, 74, 81, 82, 86, 94, 99, 103, 104, 108, 108, 115, 157, 161, 164, 164, 195, 222, 224, 278], "ζ = 1/8*": [12, 15, 22, 60, 66, 74, 79, 83, 86, 91, 100, 101, 103, 108, 109, 118, 157, 159, 161, 164, 198, 222, 224, 278], "ζ = 1/4*": [25, 29, 43, 62, 67, 73, 74, 85, 85, 87, 99, 101, 103, 109, 111, 121, 151, 155, 159, 164, 202, 222, 225, 278], "ζ = 3/8*": [37, 42, 59, 61, 64, 69, 73, 80, 87, 91, 95, 102, 104, 109, 113, 122, 144, 149, 160, 164, 205, 222, 226, 278], "ζ = 1/2": [48, 50, 52, 55, 69, 72, 72, 75, 89, 93, 95, 102, 103, 110, 113, 121, 143, 145, 160, 164, 206, 223, 226, 278]}, "(0, ζ, 0)": {"ζ = 0": [0, 0, 0, 59, 66, 74, 81, 85, 85, 94, 99, 102, 103, 108, 108, 114, 157, 161, 164, 170, 179, 223, 245, 268], "ζ = 1/8*": [22, 25, 38, 61, 70, 75, 85, 86, 91, 91, 100, 102, 103, 109, 111, 113, 156, 157, 159, 170, 181, 221, 243, 267], "ζ = 1/4*": [41, 48, 66, 68, 75, 77, 85, 87, 89, 97, 102, 104, 111, 112, 115, 115, 146, 149, 154, 171, 184, 215, 240, 266], "ζ = 3/8*": [57, 67, 74, 76, 78, 80, 83, 88, 93, 96, 103, 105, 107, 114, 119, 125, 139, 143, 153, 171, 184, 208, 238, 264], "ζ = 1/2": [67, 69, 78, 78, 79, 79, 88, 88, 95, 97, 101, 106, 108, 112, 116, 122, 143, 146, 152, 172, 183, 206, 238, 263]}, "(0, 0, ζ)": {"ζ = 0": [0, 0, 0, 59, 66, 74, 74, 81, 85, 94, 99, 103, 108, 108, 114, 120, 161, 164, 164, 164, 171, 222, 245, 250], "ζ = 1/8*": [13, 13, 20, 62, 66, 73, 73, 81, 86, 95, 99, 103, 108, 109, 114, 117, 160, 163, 164, 165, 171, 222, 245, 251], "ζ = 1/4*": [25, 25, 39, 66, 68, 70, 71, 80, 87, 96, 100, 104, 107, 109, 109, 115, 156, 164, 164, 166, 172, 222, 246, 251], "ζ = 3/8*": [35, 35, 55, 64, 64, 69, 79, 79, 88, 95, 97, 100, 105, 109, 110, 115, 150, 164, 164, 167, 172, 222, 246, 251], "ζ = 1/2": [40, 40, 61, 61, 64, 69, 78, 83, 88, 90, 93, 100, 105, 109, 111, 115, 147, 164, 164, 167, 172, 222, 246, 251]}}, "density_of_states": {"bin_width_cm-1": 20, "percent_of_modes": [0, 1, 6, 18, 20, 17, 4, 11, 7, 2, 2, 4, 5, 2]}, "mean_frequency_cm-1": 121, "mean_frequency_by_element_cm-1": {"Sr": 113, "As": 141, "P": 221, "Br": 78}, "debye_temperature_of_the_mean_frequency_K": 233, "widest_gap_cm-1": 0, "zero_point_energy_meV_per_atom": 22.5, "vibrational_free_energy_meV_per_atom": {"50 K": 22, "100 K": 15, "200 K": -11, "298 K": -48, "600 K": -208, "1000 K": -479}, "vibrational_entropy_J_per_K_mol_atoms": {"50 K": 6.3, "100 K": 17.0, "200 K": 31.9, "298 K": 41.4, "600 K": 58.5, "1000 K": 71.2}, "isochoric_heat_capacity_J_per_K_mol_atoms": {"50 K": 11.4, "100 K": 19.2, "200 K": 23.2, "298 K": 24.1, "600 K": 24.7, "1000 K": 24.9}, "isochoric_specific_heat_at_298_K_J_per_g_K": 0.313, "mean_on_site_force_constant_N_per_m": {"Sr": 74, "As": 98, "P": 94, "Br": 31}, "rms_displacement_along_one_axis_at_298_K_Å": {"Sr": 0.105, "As": 0.101, "P": 0.102, "Br": 0.134}, "rms_displacement_along_one_axis_at_0_K_Å": {"Sr": 0.044, "As": 0.044, "P": 0.054, "Br": 0.053}, "rms_displacement_by_axis_at_298_K_Å": {"Sr": {"a": 0.104, "b": 0.103, "c": 0.107}, "As": {"a": 0.093, "b": 0.094, "c": 0.114}, "P": {"a": 0.095, "b": 0.095, "c": 0.113}, "Br": {"a": 0.141, "b": 0.139, "c": 0.122}}}, "ground_state": {"method": "r²SCAN+rVV10", "program": "dft", "energy_above_hull_meV_per_atom": 1, "magnetic_order": "none"}, "notes_on_the_results": {"notes": ["The zone's boundary is listed only where a wave doubles the cell. The softest mode there has 49% of its kinetic energy on Sr, 29% on Br and 22% on As.", "The spectrum has no gap wider than 6 cm⁻¹."]}, "run_times": {"this_property": ["r²SCAN+rVV10 single point, 25 runs (8 atoms, 96 k-points): 9 to 13 s each on 4 vCPUs (AMD EPYC), summing to 5.3 min.", "r²SCAN+rVV10 single point, 52 runs (16 atoms, 48 k-points): 7 to 49 s each on 16 vCPUs, summing to 9.3 min.", "r²SCAN DFPT permittivity and Born charges with their ground state (8 atoms, 54 k-points, further k-points of its own for the field's response): 22 s on 16 vCPUs (AMD EPYC).", "phonopy, phonon spectrum and thermal properties from given force constants (8 atoms): 3 s on 4 vCPUs (AMD EPYC).", "phonopy, phonon density of states from given force constants (8 atoms): 2 s on 4 vCPUs (AMD EPYC).", "phonopy, phonon dispersion from given force constants (8 atoms): 2 s on 4 vCPUs (AMD EPYC).", "Together these used 2.9 vCPU-hours."]}}